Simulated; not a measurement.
{"title": "HF breaking the Si–O back bond of (*O)₂SiF₂, with a neighbouring group of the surface as the proton's relay, on amorphous SiO₂ with 4.1 OH per nm² (after 1 HF), at site 1", "sort": "cleavage of a back bond", "process": "chemical etching, by neutral molecules or atoms in a vacuum, with no ions, light or solvent", "equation": "(*O)₂SiF₂ + HF(g) → (*O)SiF₃ + *OH", "notation": "A star marks an atom that is bound to the rest of the solid, a dot a dangling bond, and (g) one molecule or atom in the gas.", "surface": "amorphous SiO₂ with 4.1 OH per nm². On the reacting Si atom, F took the place of OH. The surface had already been through (*O)₃SiF + HF(g) → (*O)₂SiF₂ + *OH. Each earlier step gave the lowest such product that a search found, whatever its barrier. The values are those of this slab's site 1 alone, and a glass's other sites can differ widely, even with the same formula.", "molecules": ["HF, hydrogen fluoride"], "series": [{"series": "A molecule breaks one of a surface atom's bonds (the etchant: HF; the surface: amorphous SiO₂ with 4.1 OH per nm²; the site: 1; the bond: to *O (a back bond); the atom's end groups: F₂; the atom's bonds to the solid: 2; the earlier steps: 1 × HF)", "what_changes": "the proton's relay", "here": "a group of the surface"}, {"series": "A molecule breaks one of a surface atom's bonds (the etchant: HF; the proton's relay: a group of the surface; the atom's end groups: F₂; the atom's bonds to the solid: 2; the earlier steps: 1 × HF; the kind of bond: one to the solid)", "what_changes": "the surface and its site, and where an atom has unlike bonds the one that breaks", "here": "amorphous SiO₂ with 4.1 OH per nm²; site 1; (*O)₂SiF₂; bond to *O (a back bond)"}, {"series": "A molecule breaks one of a surface atom's bonds (the etchant: HF; the proton's relay: a group of the surface; the surface: amorphous SiO₂ with 4.1 OH per nm²; the site: 1; the atom's end groups at first: F; the kind of bond: one to the solid; the earlier steps' gas: HF)", "what_changes": "the number of earlier steps on that atom", "here": "1, (*O)₂SiF₂, bond to *O (a back bond)"}], "method": {"slab": "The slab was cut from a glass that the learned potential PET-MAD-S 1.6 quenched from the melt, and that r²SCAN+rVV10 relaxed to zero stress. Its lower part is held, and the cut bonds there are capped with H or OH. That potential chose which silanols to condense, and annealed the top, and r²SCAN+rVV10 then chose among several forms. For this record DFT relaxed all but the 34 held atoms of the slab's 102 (Si₂₉H₁₂O₅₉F₂), in a periodic cell of 12.05 by 12.04 Å at 91° (1.45 nm²) that is 25 Å high.", "dft": "Plane-wave PAW DFT, with a cutoff of 570 eV (around which the plane waves fade out), the Γ point alone, Gaussian smearing of 0.01 eV and a dipole correction. Each gas is one molecule in a box, at the same cutoff. Structures were converged on r²SCAN+rVV10's own forces, to 0.03 eV/Å unless a doubt says otherwise, by our optimiser, in which a learned potential only chooses the next point. Each energy is then a single point with a search for lower electronic states, magnetic ones included. The values in HSE06-D3(BJ), rev-vdW-DF2, RPBE and ωB97M-V are such single points on r²SCAN+rVV10's structures, and not those methods' own minima or saddles. RPBE has no dispersion term, so can put a state that dispersion binds, as it does a large adsorbed molecule, far too high.", "search": "Paths were searched with the potential PET-MAD (PET-MAD-S 1.6, learned from r²SCAN without spin), with D3(BJ) added. From 3 choices of reacting atoms it relaxed 153 poses with the bonds half made, tried to climb from 3 of them to saddles, and drove the bonds from 16 other starts, and found 7 paths, repeats included. 5 of the lowest paths were then tried in DFT. The record gives one that runs downhill from the gas if there is one, and otherwise the lowest, preferring those without side reactions. Each saddle has a negative curvature in DFT, and was followed down on both sides. A lower path, or another reaction altogether, may exist. Any barrier between the gas and the path's start wasn't searched for in DFT. Beside those counts, a second search from 23 new starts, with another learned potential, offered DFT two further paths. The path that is given came from it. The lowest product was also sought by a second search, from new starts. Paths were only sought at the bonds that have a relay nearby, but products at any of the site's like bonds.", "clusters": "A value “on a cluster” is the slab's in ωB97M-V, plus the named method's less ωB97M-V's on H5F3O5Si2, which is cut from each structure around the reacting atoms, with H on its 3 cut bonds. A gas is its own cluster. Those runs are the DFT code's, all-electron and scalar-relativistic, with the functionals in x2c-TZVPPall with added diffuse functions, and with no counterpoise correction. CCSD(T) is on restricted Hartree–Fock orbitals, with a frozen core and frozen natural orbitals, in x2c-TZVPPall, and MP2 adds the step to x2c-QZVPPall with diffuse functions, without extrapolating. Whatever the cluster leaves out, such as most of a molecule's binding by dispersion, stays the hybrid's. As a test of the cut, the change from r²SCAN+rVV10 to ωB97M-V in the barrier differs by 0.00 eV between cluster and slab, or 0% of that value. The lowest product has a cluster of its own, around its reacting atoms and any other changed bonds, which is cut from the surface before the step too. No test of that cut is given.", "zero_point_terms": "They are harmonic, from the vibrations of 10 atoms at and around the reacting bonds, with all the others held.", "warnings": "The optimiser's points go through the program's interface for dynamics, which can warn of a trajectory's energy whenever the search jumps to an unrelated structure. A real change of electronic state at a given structure shows against its single point, and is then listed as a doubt."}, "known_errors": ["Where 17 saddles from the same search were set against experiments, mostly for small molecules on silicon and metals, r²SCAN+rVV10's energy from the gas was off by 0.38 eV on average (70% of their mean size), and too low in 16. Against seven measured activation energies of eliminations from silanes, halodisilanes and germanes in the gas, r²SCAN+rVV10 with zero-point terms was off by 0.18 eV on average (8%), and missed our mark on the changes between like reactions (0.28 eV off, or about 100% of their mean size). On those molecules ωB97M-V (7%) and CCSD(T) (5%) met our marks. The highest step of one atom's removal didn't predict the measured activation energies of eight whole etches of Si and SiO₂, and missed our mark. Three of those, all by halogens or their atoms, had a stage for which no path to a stable product was found, and the other five were off by 0.8 eV on average (about 80%).", "In a random 44 steps with a whole barrier, a harder search from another seed moved that by a mean 0.04 eV (3%), and lowered no highest saddle by over 0.05 eV, but in two it found only a barrier 0.3 or 0.5 eV (5 or 48%) higher. Of eight with a partial or stray path, it lowered one by 1.05 eV (75% of those barriers' mean). Of 11 with no barrier, it gave a saddle in one. ", "Energies are electronic ones, extrapolated to no smearing, with no zero-point, thermal or entropy terms and no spin–orbit coupling. They hold for this slab and coverage, and the slab's size wasn't varied for this case.", "A surface that earlier steps prepared may not be in its lowest form. "], "doubts": ["This is one patch of 1.5 nm² of one glass, whose sites differ from each other and from other patches'. It has strained small rings, and hollows about 5 Å deep.", "Some of these results are doubtful; see the notes after them."], "reacting_bonds": {"mechanism_searched": "The reacting Si atom gains F, and the O atom from which it parts gains H. The proton goes by way of a neighbouring group of the surface, which takes it and gives up one of its own.", "site_and_mechanism": "by a relay", "bonds_to_form": ["Si74–F103", "O92–H104", "O78–H93"], "bonds_to_break": ["F103–H104", "O92–H93", "Si74–O78"]}, "outcome": "One saddle was found on the path.", "values": [{"quantity": "barrier"}, {"quantity": "saddle's energy from the gas"}, {"quantity": "reverse barrier"}, {"quantity": "adsorption energy", "definition": "The energy of the adsorbed complex less that of the reactants apart. It's negative where the gas binds, before it reacts. Only places near the reacting sites were searched.", "eV": {"r²SCAN+rVV10": -0.68, "CCSD(T) on a cluster": -0.59, "HSE06-D3(BJ)": -0.61, "rev-vdW-DF2": -0.61, "RPBE": -0.28, "ωB97M-V": -0.6}, "agreement": "The slab's 4 methods with dispersion agree on the sign, and span 0.08 eV, or 12% of r²SCAN+rVV10's value. RPBE, without dispersion, has the same sign as r²SCAN+rVV10.", "zero_point_term_to_add_eV": {"r²SCAN+rVV10": 0.09}}, {"quantity": "reaction energy", "definition": "The energy of the path's end less that of the reactants apart. It's negative where the step releases energy. The product is the minimum in which this path ends, and may not be the lowest.", "eV": {"r²SCAN+rVV10": -0.5, "CCSD(T) on a cluster": -0.38, "HSE06-D3(BJ)": -0.34, "rev-vdW-DF2": -0.36, "RPBE": 0.03, "ωB97M-V": -0.42}, "agreement": "The slab's 4 methods with dispersion agree on the sign, and span 0.16 eV, or 32% of r²SCAN+rVV10's value.", "zero_point_term_to_add_eV": {"r²SCAN+rVV10": 0.09}}, {"quantity": "reaction energy to the lowest product found", "definition": "The same equation's energy, to the lowest product of a separate search over sites and conformers, which a learned potential proposed and DFT relaxed. No path to that product was calculated. This case's series take this value. Its route or site: by a relay. In it Si74 is bonded to F103, F100, F101 and O78; O77 is bonded to H91 and Si69; O90 is bonded to H104 and Si69; H91 is bonded to O77; F103 is bonded to Si74; H104 is bonded to O90.", "eV": {"r²SCAN+rVV10": -0.69, "CCSD(T) on a cluster": -0.6, "HSE06-D3(BJ)": -0.58, "rev-vdW-DF2": -0.62, "RPBE": -0.48, "ωB97M-V": -0.62}, "agreement": "The slab's 4 methods with dispersion agree on the sign, and span 0.11 eV, or 16% of r²SCAN+rVV10's value. RPBE, without dispersion, has the same sign as r²SCAN+rVV10."}], "states": {"about": "All of these are r²SCAN+rVV10's, unless a key names another method. An atom's number is its place in the cell, and a bonded neighbour is any atom within about 1.3 times the sum of the covalent radii, which at a saddle can be a mere contact. Energies count from the surface before the step, with any arriving gas far away. An imaginary wavenumber is from DFT's curvature along a direction that the optimiser's model gave, so its size is a lower limit. Stiff vibrations are the harmonic ones above 1300 cm⁻¹, of the atoms around the reacting bonds alone. A slab's gap and edges are those of the whole thin slab at its k-points, surface states and underside included, so they aren't the material's own. Where a molecule has no bound empty level, its LUMO is a state of its box. The dipole is the whole cell's, and is positive where its positive end is on top.", "in_order": [{"state": "the surface before the step", "is": "a minimum", "lengths_Å": {"O78–H93": 2.94, "O92–H93": 0.96, "Si74–O78": 1.59}, "stiff_vibrations_per_cm": [3879], "bonded_neighbours_Å": {"Si74": "F100 1.57, F101 1.58, O78 1.59, O77 1.61", "O78": "Si74 1.59, Si71 1.62", "O92": "H93 0.96, Si71 1.62", "H93": "O92 0.96"}, "bader_charges_e": {"Si74": 3.38, "O78": -1.68, "O92": -1.43, "H93": 0.61}, "gap_eV": {"r²SCAN+rVV10": 6.34, "HSE06-D3(BJ)": 7.43}, "band_edges_from_the_vacuum_eV": {"r²SCAN+rVV10": {"highest_filled": -8.04, "lowest_empty": -1.7}, "HSE06-D3(BJ)": {"highest_filled": -8.97, "lowest_empty": -1.54}}, "dipole_e_Å": -0.29, "angles_deg": {"Si74–O78–Si71": 152}}, {"state": "the arriving gas", "is": "a molecule of HF", "lengths_Å": {"F103–H104": 0.92}, "stiff_vibrations_per_cm": [4095], "bonded_neighbours_Å": {"F103": "H104 0.92", "H104": "F103 0.92"}, "bader_charges_e": {"F103": -0.72, "H104": 0.72}, "homo_lumo_gap_eV": {"r²SCAN+rVV10": 9.73, "HSE06-D3(BJ)": 10.74}}, {"state": "the adsorbed complex", "is": "a minimum off the path, the lowest that was found with the gas whole, which may lie at another site", "energy_eV": -0.68, "lengths_Å": {"F103–H104": 0.96, "H104–O92": 1.58, "F103–H99": 1.76}, "stiff_vibrations_per_cm": [3304, 3852], "bonded_neighbours_Å": {"O92": "H93 0.96, Si71 1.65", "H99": "O98 0.97", "F103": "H104 0.96", "H104": "F103 0.96"}, "bader_charges_e": {"O92": -1.43, "H99": 0.66, "F103": -0.78, "H104": 0.74, "sum over the atoms from the gas": -0.04}, "gap_eV": {"r²SCAN+rVV10": 6.32, "HSE06-D3(BJ)": 7.43}, "dipole_e_Å": -0.39}, {"state": "the path's start", "is": "a minimum", "energy_eV": -0.44, "lengths_Å": {"Si74–F103": 3.76, "O92–H104": 1.68, "O78–H93": 3.02, "F103–H104": 0.95, "O92–H93": 0.96, "Si74–O78": 1.6}}, {"state": "the saddle", "is": "a saddle", "energy_eV": 1.33, "lengths_Å": {"Si74–F103": 1.57, "O92–H104": 0.97, "O78–H93": 1.43, "F103–H104": 3.34, "O92–H93": 1.14, "Si74–O78": 2.75}, "angles_deg": {"H104–F103–Si74": 127, "O78–Si74–F103": 69, "F103–H104–O92": 90, "H93–O92–H104": 113, "O92–H93–O78": 126, "Si74–O78–H93": 107}, "imaginary_wavenumber_per_cm": 1077, "stiff_vibrations_per_cm": [1334, 2091, 3772], "bonded_neighbours_Å": {"Si74": "F100 1.57, F103 1.57, F101 1.58, O77 1.59", "O78": "Si71 1.58", "O92": "H104 0.97, H93 1.14, Si71 1.78", "H93": "O92 1.14, Si71 1.83", "F103": "Si74 1.57", "H104": "O92 0.97"}, "bader_charges_e": {"Si74": 3.39, "O78": -1.51, "O92": -1.33, "H93": 0.63, "F103": -0.87, "H104": 0.63, "sum over the atoms from the gas": -0.24}, "gap_eV": {"r²SCAN+rVV10": 6.17, "HSE06-D3(BJ)": 7.28}, "dipole_e_Å": -0.53, "other_bonds_since_the_reactants": "Si71–H93 formed"}, {"state": "the path's end", "is": "a minimum", "energy_eV": -0.5, "lengths_Å": {"Si74–F103": 1.57, "O92–H104": 0.96, "O78–H93": 0.96, "F103–H104": 4.11, "O92–H93": 2.73, "Si74–O78": 3.06}, "stiff_vibrations_per_cm": [3853, 3881], "bonded_neighbours_Å": {"Si74": "F103 1.57, F101 1.57, F100 1.58, O77 1.58", "O78": "H93 0.96, Si71 1.64", "O92": "H104 0.96, Si71 1.62", "H93": "O78 0.96", "F103": "Si74 1.57", "H104": "O92 0.96"}, "bader_charges_e": {"Si74": 3.39, "O78": -1.44, "O92": -1.44, "H93": 0.63, "F103": -0.87, "H104": 0.62, "sum over the atoms from the gas": -0.25}, "gap_eV": {"r²SCAN+rVV10": 6.39, "HSE06-D3(BJ)": 7.52}, "dipole_e_Å": -0.37}]}, "structures": {"about": "Positions in Å of the reacting groups and the atoms that hold them, with the vacuum along +z. The minima and saddles are r²SCAN+rVV10's. The slab is periodic in its plane, so two bonded atoms may be printed a cell apart.", "the path's start": "Si71 10.68 0.29 14.52; Si74 8.02 0.72 16.06; O77 6.87 0.34 15.01; O78 9.45 0.19 15.56; O92 12.03 0.76 15.33; H93 12.44 0.13 15.93; F100 7.74 0.10 17.47; F101 8.01 2.28 16.23; F103 11.06 2.90 16.43; H104 11.58 2.20 16.08", "the saddle": "Si71 10.37 0.12 14.46; Si74 7.21 1.80 15.84; O77 6.50 0.76 14.86; O78 9.20 -0.06 15.52; O92 11.38 0.60 15.86; H93 10.33 0.41 16.27; F100 7.46 1.22 17.28; F101 6.24 3.03 16.07; F103 8.52 2.48 15.31; H104 11.66 1.52 15.93", "the path's end": "Si71 10.74 0.23 14.55; Si74 7.11 1.91 15.75; O77 6.45 0.81 14.82; O78 9.48 -0.01 15.57; O92 12.05 0.61 15.42; H93 9.54 0.37 16.45; F100 7.45 1.30 17.16; F101 6.14 3.12 16.03; F103 8.45 2.51 15.21; H104 12.43 1.49 15.31"}, "notes_on_the_results": {"doubts": ["Another proposed path, which might be lower, came to nothing in DFT. It reacted in another way first."]}, "run_times": ["r²SCAN+rVV10 relaxation, with the learned potential PET-MAD choosing the steps, 17 runs (100 to 104 atoms): 40 to 302 s each on 16 vCPUs (AMD EPYC, Intel Xeon).", "r²SCAN+rVV10 single point, with a search for lower electronic states, 20 runs (100 to 104 atoms): 43 to 93 s each on 16 vCPUs (AMD EPYC, Intel Xeon).", "search for the lowest product with the learned potential PET-MAD and D3(BJ), 3 runs (102 to 104 atoms): 647 to 967 s each on 16 vCPUs (AMD EPYC).", "r²SCAN+rVV10 relaxation of a molecule in the DFT code, with the learned potential PET-MAD choosing the steps (2 atoms): 11 s on 8 vCPUs (AMD EPYC).", "r²SCAN+rVV10 single point of a molecule in the DFT code, with a search for lower electronic states (2 atoms): 17 s on 8 vCPUs (AMD EPYC).", "relaxations with the learned potential PET-MAD and D3(BJ) (102 atoms): 536 s on 8 vCPUs (AMD EPYC).", "search for the step's paths with the learned potential PET-MAD and D3(BJ) (104 atoms): 2,839 s on 16 vCPUs (AMD EPYC).", "starts for a second search with the learned potential PET-MAD and D3(BJ) (104 atoms): 502 s on 8 vCPUs (AMD EPYC).", "searches for saddles and their ends with a learned potential, and not DFT (104 atoms): 303 s on one shared H100.", "single points on a second search's paths with the learned potential PET-MAD and D3(BJ) (104 atoms): 203 s on 4 vCPUs (AMD EPYC).", "r²SCAN+rVV10 search for saddles and their ends in the DFT code, with the learned potential PET-MAD choosing the steps (104 atoms): 5,407 s on 16 vCPUs (AMD EPYC).", "first guesses at the step's saddles with the learned potential PET-MAD and D3(BJ) (104 atoms): 793 s on 16 vCPUs (AMD EPYC).", "relaxations with a learned potential, and not DFT (104 atoms): 61 s on one shared H100.", "checks of the proposed structures with the learned potential PET-MAD and D3(BJ) (104 atoms): 23 s on 8 vCPUs (AMD EPYC).", "rev-vdW-DF2 single point, with a search for lower electronic states, 2 runs (102 to 104 atoms): 48 to 50 s each on 16 vCPUs (AMD EPYC).", "RPBE single point, with a search for lower electronic states, 2 runs (102 to 104 atoms): 28 to 37 s each on 16 vCPUs (AMD EPYC).", "HSE06-D3(BJ) single point, with a search for lower electronic states, 2 runs (102 to 104 atoms): 16 s each on one H200.", "ωB97M-V single point, with a search for lower electronic states, 2 runs (102 to 104 atoms): 22 to 26 s each on one H200.", "rev-vdW-DF2 single point of a molecule in the DFT code, with a search for lower electronic states (2 atoms): 9 s on 8 vCPUs (AMD EPYC).", "RPBE single point of a molecule in the DFT code, with a search for lower electronic states (2 atoms): 6 s on 8 vCPUs (AMD EPYC).", "HSE06-D3(BJ) single point of a molecule in the DFT code, with a search for lower electronic states (2 atoms): 12 s on 8 vCPUs (AMD EPYC).", "ωB97M-V single point of a molecule in the DFT code, with a search for lower electronic states (2 atoms): 30 s on 8 vCPUs (AMD EPYC).", "rev-vdW-DF2 single points on 3 structures in the DFT code, with a search for lower electronic states (104 atoms): 98 s on 16 vCPUs (AMD EPYC).", "RPBE single points on 3 structures in the DFT code, with a search for lower electronic states (104 atoms): 88 s on 16 vCPUs (AMD EPYC).", "HSE06-D3(BJ) single points on 3 structures in the DFT code, with a search for lower electronic states (104 atoms): 49 s on one H100.", "ωB97M-V single points on 3 structures in the DFT code, with a search for lower electronic states (104 atoms): 70 s on one H200.", "r²SCAN+rVV10 force constants by finite differences in the DFT code, 4 runs (102 to 104 atoms): 522 to 669 s each on 16 vCPUs (AMD EPYC, Intel Xeon).", "r²SCAN+rVV10 force constants by finite differences in the DFT code (2 atoms): 25 s on 8 vCPUs (AMD EPYC).", "single points of a molecule or a capped cluster in HSE06-D3(BJ), ωB97M-V, r²SCAN+rVV10, in a triple-zeta basis, in the DFT code, 7 runs (2 to 15 atoms): 3 to 18 s each on 8 vCPUs (AMD EPYC, AMD EPYC 9755).", "CCSD(T) of a molecule or a capped cluster in a triple-zeta basis, with MP2 in a quadruple-zeta one, in the DFT code, 3 runs (11 to 13 atoms): 30 to 52 s each on 16 vCPUs (AMD EPYC, AMD EPYC 9755).", "CCSD(T) of a molecule or a capped cluster in a triple-zeta basis, with MP2 in a quadruple-zeta one, in the DFT code (2 atoms): 4 s on 8 vCPUs (AMD EPYC).", "CCSD(T) of a molecule or a capped cluster in a triple-zeta basis, with MP2 in a quadruple-zeta one, in the DFT code, 3 runs (15 atoms): 35 to 45 s each on 32 vCPUs (AMD EPYC)."]}